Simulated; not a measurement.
{"formula": "Ba2YTaO6", "space_group": "Fm-3m", "property": "relaxed structure and ground state", "method": {"name": "LDA", "program": "dft", "in_general": "The crystal is relaxed with density functional theory in a plane-wave PAW code, using LDA, the local density approximation, with spin. DFT starts from a learned potential's guess (PET-MAD or PET-OMat) where that lies near the starting structure, and from the starting structure too where the guess goes far. A few collinear magnetic orders are tried wherever a moment survives, and the relaxation keeps the starting symmetry unless such an order lowers it. All this is at 0 K, for perfectly ordered crystals, without zero-point energy, spin–orbit coupling, a Hubbard U or long-range dispersion forces.", "caveats": ["Its PAW files were made for PBE, and in tests two programs' LDA formation energies typically differed by 0.01 eV per atom, and by 0.02 in oxides."]}, "structure": {"cell": {"a": 8.341}, "sites": [["Ba", "8c", 0.25, 0.25, 0.25], ["Y", "4a", 0, 0, 0], ["Ta", "4b", 0.5, 0.5, 0.5], ["O", "24e", 0.2633, 0, 0]], "relaxed_in": "LDA", "starting_structure": "a calculated one from the Materials Project", "before_relaxation": {"space_group": "Fm-3m", "cell": {"a": 8.545}, "sites": [["Ba", "8c", 0.25, 0.25, 0.25], ["Y", "4a", 0, 0, 0], ["Ta", "4b", 0.5, 0.5, 0.5], ["O", "24e", 0.2644, 0, 0]]}}, "values": {"volume_Å3_per_atom": 14.51, "density_g_per_cm3": 7.33, "formation_energy_eV_per_atom": -3.536, "band_gap_eV": 3.46, "least_direct_gap_eV": 3.46, "magnetic_order": "none"}, "notes_on_the_results": {"notes": ["Relaxed Ba₂YTaO₆: space group Fm-3m, 10 atoms in the primitive cell, 14.51 Å³ per atom, 7.33 g/cm³", "Neighbours: Ba has 12 O at 2.95 Å [BaO₁₂ cuboctahedron]. Y has 6 O at 2.20 Å [YO₆ octahedron]. Ta has 6 O at 1.97 Å [TaO₆ octahedron]. O has 1 Ta at 1.97 Å, 1 Y at 2.20 Å and 4 Ba at 2.95 Å. The shortest Ba–Y distance is 3.61 Å and Ba–Ta 3.61 Å.", "Formation energy: −3.536 eV per atom, from bcc Ba (space group Im-3m), hcp Y (space group P6_3/mmc), bcc Ta (space group Im-3m) and O₂ molecules.", "Magnetism: no moments survive from a start with parallel spins.", "Band gap (LDA): 3.46 eV, direct, at Γ."]}, "run_times": {"this_calculation": ["The learned potential PET-MAD, first guess at the structure, which DFT may not use (10 atoms): 11 s on 4 vCPUs (Intel Xeon).", "LDA single point, 2 runs (10 atoms): 5 s (4×4×4 k-mesh, spin-polarised) and 5 s (7×7×7 k-mesh) on 4 vCPUs (Intel Xeon).", "LDA relaxation (10 atoms, 4×4×4 k-mesh, 4 steps): 6 s on 4 vCPUs (Intel Xeon).", "LDA single point with band energies, 2 runs (10 atoms, 4×4×4 k-mesh): 4 s (bands at 2 k-points) and 6 s (bands at 32 k-points) on 4 vCPUs (Intel Xeon).", "Together these used 2.5 vCPU-minutes."]}}